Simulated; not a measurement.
{"formula": "Ba2Ni", "space_group": "P6_3mc", "property": "Bader charges", "method": {"name": "r²SCAN+rVV10, with Bader's analysis of the density", "program": "our DFT code", "known_error": "In our tests on over 100 crystals, our DFT code's and VASP's mean charges of an element differed by 0.01 e in the median, and by about 0.3 e at most, in perchlorates, where our DFT code's match a calculation with all the electrons."}, "notes": ["A Bader charge is not an oxidation state: in a salt it's usually smaller, and in an alloy it also counts how the atoms share the space.", "Our own script averages the atoms' charges, and gives any maximum of the density on a bond between two like atoms of a non-metal or metalloid to those atoms.", "Electrons between the atoms, as in an electride, count as an atom's unless the density has a maximum there."], "values": {"mean_charges_e": {"Ba": 0.72, "Ni": -1.44}, "mean_basin_volumes_Å3": {"Ba": 44.5, "Ni": 35.6}}, "structure": {"cell": {"a": 4.441, "c": 14.592}, "sites": [["Ba", "2a", 0, 0, 0], ["Ba", "2b", "1/3", "2/3", 0.2268], ["Ni", "2b", "1/3", "2/3", 0.6133]], "relaxed_in": "r²SCAN+rVV10", "starting_structure": "a calculated one from the Open Quantum Materials Database"}, "ground_state": {"method": "r²SCAN+rVV10", "program": "our DFT code", "energy_above_hull_meV_per_atom": 111, "magnetic_order": "none"}, "notes_on_the_results": {"notes": ["The remaining notes are on the crystal's structure and ground state.", "Another structure of this formula, one from Alexandria in space group C2/m, lies 69 meV per atom below the crystal."]}, "run_times": {"this_property": ["Our DFT code, r²SCAN+rVV10 single point with Bader charges (6 atoms, 484 k-points): 50 s on 4 vCPUs (Intel Xeon)."]}}